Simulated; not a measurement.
{"title": "Si(SiH₃)₄(g) → Si(SiH₃)₃* + SiH₃*, at an adatom and the nearest rest atom (bare Si and bare Si) on Si(111)-2×2 with adatoms", "sort": "dissociative adsorption", "process": "epitaxy on Si from the vapour, or its doping, pretreatment or contamination", "equation": "Si(SiH₃)₄(g) → Si(SiH₃)₃* + SiH₃*", "surface": "Si(111)-2×2 with adatoms: one adatom over a second-layer atom (the T4 site) and one rest atom in each 2×2 unit, as a model of the clean face's larger reconstruction. It is clean. The site is an adatom and the nearest rest atom (Si and Si), which are bare. In the equation, * marks a group on the surface.", "molecules": ["neopentasilane"], "series": [{"series": "dissociative adsorption, as the reaction changes (crystal: Si; face: (111)-2×2 with adatoms; cover of the other sites: none; at an adatom and the nearest rest atom (bare Si and bare Si))", "what_changes": "the reaction", "here": "Si(SiH₃)₄(g) → Si(SiH₃)₃* + SiH₃*"}, {"series": "dissociative adsorption, as the crystal changes (reaction: Si(SiH₃)₄(g) → Si(SiH₃)₃* + SiH₃*; face: (111)-2×2 with adatoms; cover of the other sites: none; site: an adatom and the nearest rest atom)", "what_changes": "the crystal", "here": "Si, at an adatom and the nearest rest atom (bare Si and bare Si)"}], "method": {"slab": "The slab has 8 atomic layers, and was built at the bulk's r²SCAN+rVV10 lattice constants. Its lowest two layers are held, as is the underside's ending of H. The top's reconstruction and cover were chosen, and weren't tested against others. For this record DFT relaxed all but the 36 held atoms of the slab's 111 (Si₉₉H₁₂), in a periodic cell of 13.31 by 13.31 Å at 60° (1.54 nm²) that is 32.5 Å high.", "dft": "Plane-wave PAW DFT in our DFT code, with a cutoff of 510 eV (around which the plane waves fade out), a 2×2 mesh of k-points shifted from Γ by 0.5 and 0.5 of a step, Gaussian smearing of 0.02 eV and a dipole correction. Each gas is one molecule in a box, at the same cutoff. Structures were converged on r²SCAN+rVV10's own forces, to 0.03 eV/Å unless a doubt says otherwise, by our optimiser, in which a learned potential only chooses the next point. Each energy is then a single point with a search for lower electronic states, magnetic ones included. The values in HSE06-D3(BJ), rev-vdW-DF2 and RPBE are such single points on r²SCAN+rVV10's structures, and not those methods' own minima or saddles. RPBE has no dispersion term, so can put a state that dispersion binds, as it does a large adsorbed molecule, far too high.", "search": "Paths were searched with the potential PET-MAD (PET-MAD-S 1.6, learned from r²SCAN without spin), with D3(BJ) added. From 4 choices of reacting atoms it relaxed 103 poses with the bonds half made, tried to climb from 16 of them to saddles, and drove the bonds from 10 other starts, and found 4 paths, repeats included. The choices were of these sorts: Si(SiH₃)₃ goes to the Si adatom and SiH₃ to the Si rest atom; Si(SiH₃)₃ goes to the Si rest atom and SiH₃ to the Si adatom. One of the lowest paths was then tried in DFT. Each saddle has a negative curvature in DFT, and was followed down on both sides. A lower path, or another reaction altogether, may exist. Any barrier between the gas and the path's start wasn't searched for in DFT.", "zero_point_terms": "They are harmonic, from the vibrations of 19 atoms at and around the reacting bonds, with all the others held. Each is for r²SCAN+rVV10's own states, and needn't suit a method whose value is between others. None is given for a value whose free molecule isn't wholly among those atoms. ", "warnings": "The optimiser's points go through the program's interface for dynamics, which can warn of a trajectory's energy whenever the search jumps to an unrelated structure. A real change of electronic state at a given structure shows against its single point, and is then listed as a doubt."}, "known_errors": ["This sort of step missed our check against measurements. Against 3 measured activation energies of hydrides' and HCl's sticking on Si(001) and Ge(001), with zero-point terms added and the lowest of our mechanisms for each, r²SCAN+rVV10 was off by 0.33 eV on average (98% of their mean size), and too low in each. On the same structures the error was 0.26 eV (77%) in HSE06-D3(BJ), 0.21 eV (62%) in rev-vdW-DF2, 0.19 eV (57%) in RPBE. An apparent activation energy of sticking is only a rough measure of the saddle's energy from the gas.", "In 94 random steps of this kind, a second search with two to four times the tries found a path more than 0.1 eV lower, or one with no barrier, in 6, where barriers averaged 1.0 eV. Six slower ones hadn't ended, and neither search can find a mechanism that wasn't among its routes.", "On our structures, mostly of non-metals, VASP's single points repeated 133 of r²SCAN+rVV10's barriers to 0.008 eV on average (1% of their mean size), and 159 reaction energies to 0.012 eV (1%). A finer k-mesh moved such values by under 0.01 eV on average (under 1%), and by 0.17 eV at most.", "Energies are electronic ones, extrapolated to no smearing, with no zero-point, thermal or entropy terms and no spin–orbit coupling. They hold for this slab and coverage, and the slab's size wasn't varied for this case."], "reacting_bonds": {"site_and_mechanism": "Si(SiH₃)₃ goes to the Si adatom and SiH₃ to the Si rest atom", "bonds_to_form": ["Si112–Si110", "Si113–Si3"], "bonds_to_break": ["Si112–Si113"], "bonds_free_to_break_or_stay": ["Si110–Si4"]}, "outcome": "One saddle was found on the path.", "values": [{"quantity": "barrier", "definition": "The energy of the saddle less that of the adsorbed complex. The path itself starts 0.11 eV above the latter, and no barrier between those two was calculated.", "eV": {"r²SCAN+rVV10": 0.19, "HSE06-D3(BJ)": 0.17, "rev-vdW-DF2": 0.27, "RPBE": 0.36}, "agreement": "The slab's 3 methods with dispersion span 0.10 eV, or 53% of r²SCAN+rVV10's value.", "zero_point_term_to_add_eV": {"r²SCAN+rVV10": -0.01}}, {"quantity": "saddle's energy from the gas", "definition": "The energy of the saddle less that of the reactants apart. It's negative where the saddle lies below the gas's level.", "eV": {"r²SCAN+rVV10": -0.39, "HSE06-D3(BJ)": -0.74, "rev-vdW-DF2": -0.37, "RPBE": 0.71}, "agreement": "The slab's 3 methods with dispersion agree on the sign, and span 0.37 eV, or 95% of r²SCAN+rVV10's value. RPBE, without dispersion, has the opposite sign to r²SCAN+rVV10."}, {"quantity": "reverse barrier", "definition": "The energy of the saddle less that of the path's end.", "eV": {"r²SCAN+rVV10": 2.04, "HSE06-D3(BJ)": 2.11, "rev-vdW-DF2": 1.9, "RPBE": 2.06}, "agreement": "The slab's 3 methods with dispersion span 0.21 eV, or 10% of r²SCAN+rVV10's value.", "zero_point_term_to_add_eV": {"r²SCAN+rVV10": -0.04}}, {"quantity": "largest rise", "definition": "Each method's own largest rise from one state to a later one, between the reactants and the products, among the states that it calculated. In r²SCAN+rVV10 it's from the adsorbed complex to the saddle.", "eV": {"r²SCAN+rVV10": 0.19, "HSE06-D3(BJ)": 0.17, "rev-vdW-DF2": 0.27, "RPBE": 0.71}, "agreement": "The slab's 3 methods with dispersion span 0.10 eV, or 53% of r²SCAN+rVV10's value.", "zero_point_term_to_add_eV": {"r²SCAN+rVV10": -0.01}}, {"quantity": "adsorption energy", "definition": "The energy of the adsorbed complex less that of the reactants apart. It's negative where the gas binds, before it reacts. Only places near the reacting sites were searched.", "eV": {"r²SCAN+rVV10": -0.58, "HSE06-D3(BJ)": -0.91, "rev-vdW-DF2": -0.64, "RPBE": 0.35}, "agreement": "The slab's 3 methods with dispersion agree on the sign, and span 0.33 eV, or 57% of r²SCAN+rVV10's value. RPBE, without dispersion, has the opposite sign to r²SCAN+rVV10."}, {"quantity": "reaction energy", "definition": "The energy of the path's end less that of the reactants apart. It's negative where the step releases energy. The product is the minimum in which this path ends, and may not be the lowest.", "eV": {"r²SCAN+rVV10": -2.43, "HSE06-D3(BJ)": -2.85, "rev-vdW-DF2": -2.26, "RPBE": -1.35}, "agreement": "The slab's 3 methods with dispersion agree on the sign, and span 0.59 eV, or 24% of r²SCAN+rVV10's value. RPBE, without dispersion, has the same sign as r²SCAN+rVV10."}, {"quantity": "reaction energy to the lowest product found", "definition": "The same equation's energy, to the lowest product of a separate search over sites and conformers, which a learned potential proposed and DFT relaxed. No path to that product was calculated. This case's series take this value. Its route or site, before it relaxed: Si(SiH₃)₃ goes to the Si rest atom and SiH₃ to the Si adatom. In it Si3 is bonded to Si15, Si17, Si14 and Si112; Si110 is bonded to Si113, Si6, Si2, Si4 and Si16; Si112 is bonded to Si121, Si125, Si117 and Si3; Si113 is bonded to H115, H116, H114 and Si110. It's the lower of the two in r²SCAN+rVV10, but in RPBE the product of the plain reaction energy lies lower.", "eV": {"r²SCAN+rVV10": -2.51, "HSE06-D3(BJ)": -3.03, "rev-vdW-DF2": -2.37, "RPBE": -1.08}, "agreement": "The slab's 3 methods with dispersion agree on the sign, and span 0.66 eV, or 26% of r²SCAN+rVV10's value. RPBE, without dispersion, has the same sign as r²SCAN+rVV10."}], "notes": ["No rate is given, since the barrier or the vibrations that were calculated don't support one."], "states": {"about": "All of these are r²SCAN+rVV10's, unless a key names another method. An atom's number is its place in the cell, and a bonded neighbour is any atom within about 1.3 times the sum of the covalent radii, which at a saddle can be a mere contact. Energies count from the surface before the step, with any arriving gas far away. An imaginary wavenumber is from DFT's curvature along a direction that the optimiser's model gave, so its size is a lower limit. Stiff vibrations are the harmonic ones above 1300 cm⁻¹, of the atoms around the reacting bonds alone. Bader's charges are left out where their basins were doubtful, and on a slab with covalent bonds between like atoms, where their signs can mislead. Löwdin's are on another scale, and are too positive by the electrons that their orbitals miss, as their mean shows. A slab's gap and edges are those of the whole thin slab at its k-points, surface states and underside included, so they aren't the material's own. Those points omit Γ, so they can overstate even the slab's gap, and serve only to compare states. Where a molecule has no bound empty level, its LUMO is a state of its box. The dipole is the whole cell's, and is positive where its positive end is on top.", "in_order": [{"state": "the surface before the step", "is": "a minimum", "lengths_Å": {"Si110–Si4": 2.47}, "bonded_neighbours_Å": {"Si3": "Si15 2.36, Si17 2.36, Si14 2.36", "Si4": "Si16 2.39, Si13 2.40, Si18 2.40, Si110 2.47", "Si110": "Si16 2.40, Si2 2.47, Si4 2.47, Si6 2.47"}, "loewdin_charges_e": {"Si3": -0.18, "Si4": 0.07, "Si110": 0.15, "mean of all atoms": 0.04}, "gap_eV": {"r²SCAN+rVV10": 0.8, "HSE06-D3(BJ)": 1.12}, "band_edges_from_the_vacuum_eV": {"r²SCAN+rVV10": {"highest_filled": -5.12, "lowest_empty": -4.32}, "HSE06-D3(BJ)": {"highest_filled": -5.25, "lowest_empty": -4.13}}, "dipole_e_Å": -0.23}, {"state": "the arriving gas", "is": "a molecule of Si₅H₁₂", "lengths_Å": {"Si112–Si113": 2.34}, "stiff_vibrations_per_cm": [2206, 2215, 2215], "bonded_neighbours_Å": {"Si112": "Si121 2.34, Si125 2.34, Si117 2.34, Si113 2.34", "Si113": "H115 1.49, H116 1.49, H114 1.49, Si112 2.34"}, "loewdin_charges_e": {"Si112": -0.07, "Si113": 0.41, "mean of all atoms": 0.05}, "homo_lumo_gap_eV": {"r²SCAN+rVV10": 6.25, "HSE06-D3(BJ)": 6.84}}, {"state": "the adsorbed complex", "is": "a minimum off the path, the lowest that was found with the gas whole, which may lie at another site", "energy_eV": -0.58, "lengths_Å": {"Si112–Si113": 2.34, "Si113–Si3": 3.71, "H120–Si15": 3.02}, "stiff_vibrations_per_cm": [2180, 2194, 2199], "bonded_neighbours_Å": {"Si3": "Si17 2.35, Si15 2.35, Si14 2.35", "Si15": "Si3 2.35, Si27 2.40, Si5 2.40, Si1 2.40", "Si112": "Si117 2.34, Si125 2.34, Si113 2.34, Si121 2.35", "Si113": "H116 1.49, H114 1.49, H115 1.49, Si112 2.34", "H120": "Si117 1.49"}, "loewdin_charges_e": {"Si3": -0.19, "Si15": 0.06, "Si112": -0.07, "Si113": 0.41, "H120": -0.09, "mean of all atoms": 0.04}, "gap_eV": {"r²SCAN+rVV10": 0.78, "HSE06-D3(BJ)": 1.11}, "dipole_e_Å": -0.31}, {"state": "the path's start", "is": "a minimum", "energy_eV": -0.47, "lengths_Å": {"Si112–Si110": 2.99, "Si113–Si3": 3.84, "Si112–Si113": 2.36, "Si110–Si4": 2.46}}, {"state": "the saddle", "is": "a saddle", "energy_eV": -0.39, "lengths_Å": {"Si112–Si110": 2.67, "Si113–Si3": 3.06, "Si112–Si113": 2.45, "Si110–Si4": 2.47}, "angles_deg": {"Si113–Si112–Si110": 78, "Si4–Si110–Si112": 133, "Si112–Si113–Si3": 146}, "imaginary_wavenumber_per_cm": 69, "stiff_vibrations_per_cm": [2161, 2215, 2218], "bonded_neighbours_Å": {"Si3": "Si15 2.34, Si17 2.35, Si14 2.35", "Si4": "Si16 2.38, Si13 2.41, Si18 2.41, Si110 2.47", "Si110": "Si2 2.47, Si4 2.47, Si6 2.47, Si16 2.50, Si112 2.67", "Si112": "Si125 2.35, Si121 2.35, Si117 2.37, Si113 2.45, Si110 2.67", "Si113": "H114 1.48, H115 1.48, H116 1.48, Si112 2.45"}, "loewdin_charges_e": {"Si3": -0.14, "Si4": 0.05, "Si110": 0.12, "Si112": -0.14, "Si113": 0.43, "mean of all atoms": 0.04}, "gap_eV": {"r²SCAN+rVV10": 0.73, "HSE06-D3(BJ)": 1.04}, "dipole_e_Å": 0.01}, {"state": "the path's end", "is": "a minimum", "energy_eV": -2.43, "lengths_Å": {"Si112–Si110": 2.35, "Si113–Si3": 2.34, "Si112–Si113": 5.04, "Si110–Si4": 2.47}, "stiff_vibrations_per_cm": [2190, 2200, 2206], "bonded_neighbours_Å": {"Si3": "Si15 2.33, Si17 2.34, Si14 2.34, Si113 2.34", "Si4": "Si16 2.36, Si13 2.41, Si18 2.41, Si110 2.47", "Si110": "Si112 2.35, Si2 2.47, Si4 2.47, Si6 2.48, Si16 2.69", "Si112": "Si117 2.34, Si125 2.34, Si121 2.34, Si110 2.35", "Si113": "H115 1.49, H116 1.49, H114 1.49, Si3 2.34"}, "loewdin_charges_e": {"Si3": 0.01, "Si4": 0.01, "Si110": 0.1, "Si112": -0.05, "Si113": 0.4, "mean of all atoms": 0.04}, "gap_eV": {"r²SCAN+rVV10": 0.68, "HSE06-D3(BJ)": 0.99}, "dipole_e_Å": -0.12}]}, "structures": {"about": "Positions in Å of the reacting groups and the atoms that hold them, with the vacuum along +z. The slab is periodic in its plane, so two bonded atoms may be printed a cell apart. The minima and saddles are r²SCAN+rVV10's.", "the path's start": "Si2 8.94 0.11 17.58; Si3 5.52 1.92 18.14; Si4 12.08 1.92 17.58; Si6 8.94 3.74 17.58; Si13 13.23 -0.12 17.06; Si14 6.59 0.13 17.06; Si15 3.45 1.93 17.04; Si16 9.98 1.93 16.44; Si17 6.59 3.72 17.06; Si18 13.24 3.97 17.06; Si110 9.99 1.92 18.88; Si112 9.93 1.93 21.87; Si113 7.64 1.93 21.35; H114 7.31 3.15 20.58; H115 7.31 0.70 20.58; H116 6.85 1.93 22.61; Si117 9.83 1.93 24.23; H118 11.20 1.93 24.81; H119 9.11 3.14 24.70; H120 9.11 0.72 24.70; Si121 11.10 -0.08 21.45; H122 11.45 -0.71 22.75; H123 10.23 -1.00 20.68; H124 12.35 0.22 20.70; Si125 11.10 3.93 21.45; H126 12.35 3.63 20.70; H127 10.23 4.85 20.68; H128 11.46 4.56 22.74", "the saddle": "Si2 8.95 0.12 17.58; Si3 5.53 1.92 18.05; Si4 12.06 1.92 17.62; Si6 8.95 3.73 17.58; Si13 13.22 -0.11 17.07; Si14 6.61 0.10 17.03; Si15 3.42 1.92 17.05; Si16 9.99 1.93 16.43; Si17 6.61 3.75 17.03; Si18 13.22 3.96 17.07; Si110 9.97 1.92 18.93; Si112 9.47 1.92 21.56; Si113 7.21 1.92 20.61; H114 7.28 3.23 19.92; H115 7.28 0.61 19.92; H116 6.19 1.92 21.69; Si117 8.60 1.92 23.76; H118 9.72 1.92 24.74; H119 7.77 3.13 23.98; H120 7.77 0.71 23.97; Si121 10.72 -0.07 21.61; H122 10.90 -0.53 23.01; H123 9.96 -1.11 20.86; H124 12.05 0.14 20.98; Si125 10.72 3.92 21.61; H126 12.04 3.71 20.98; H127 9.96 4.96 20.87; H128 10.91 4.37 23.02", "the path's end": "Si2 9.01 0.17 17.65; Si3 5.55 1.92 17.76; Si4 12.00 1.92 17.63; Si6 9.01 3.67 17.66; Si13 13.20 -0.09 17.08; Si14 6.69 0.02 17.02; Si15 3.34 1.92 17.00; Si16 9.99 1.92 16.40; Si17 6.69 3.82 17.02; Si18 13.20 3.94 17.08; Si110 10.01 1.91 19.09; Si112 10.42 1.91 21.40; Si113 5.55 1.93 20.10; H114 5.86 3.28 20.62; H115 6.59 0.98 20.59; H116 4.23 1.50 20.63; Si117 8.67 1.37 22.86; H118 9.23 1.28 24.23; H119 7.61 2.41 22.85; H120 8.07 0.06 22.51; Si121 12.18 0.40 21.73; H122 12.81 0.66 23.05; H123 11.70 -1.01 21.69; H124 13.20 0.60 20.67; Si125 11.28 4.03 21.91; H126 12.63 4.18 21.33; H127 10.39 5.10 21.39; H128 11.37 4.17 23.39"}, "run_times": ["relaxations with the learned potential PET-MAD and D3(BJ) (111 atoms): 31 s on 8 vCPUs (AMD EPYC).", "search for the step's paths with the learned potential PET-MAD and D3(BJ) (128 atoms): 2,346 s on 16 vCPUs (Intel Xeon).", "r²SCAN+rVV10 relaxation in our DFT code, with the learned potential PET-MAD choosing the steps, 7 runs (111 to 128 atoms): 78 to 797 s each on 16 vCPUs (AMD EPYC, Intel Xeon).", "r²SCAN+rVV10 single point in our DFT code, with a search for lower electronic states, 10 runs (111 to 128 atoms): 177 to 516 s each on 16 vCPUs (AMD EPYC, Intel Xeon).", "r²SCAN+rVV10 relaxation of a molecule in our DFT code, with the learned potential PET-MAD choosing the steps (17 atoms): 81 s on 8 vCPUs (Intel Xeon).", "r²SCAN+rVV10 single point of a molecule in our DFT code, with a search for lower electronic states (17 atoms): 62 s on 8 vCPUs (Intel Xeon).", "r²SCAN+rVV10 search for saddles and their ends in our DFT code, with the learned potential PET-MAD choosing the steps (128 atoms): 463 s on 16 vCPUs (AMD EPYC).", "search for the lowest product with the learned potential PET-MAD and D3(BJ) (128 atoms): 653 s on 16 vCPUs (AMD EPYC).", "rev-vdW-DF2 single point in our DFT code, with a search for lower electronic states, 2 runs (111 to 128 atoms): 115 to 335 s each on 16 vCPUs (AMD EPYC, Intel Xeon).", "RPBE single point in our DFT code, with a search for lower electronic states, 2 runs (111 to 128 atoms): 93 to 130 s each on 16 vCPUs (AMD EPYC, Intel Xeon).", "HSE06-D3(BJ) single point in our DFT code, with a search for lower electronic states, 2 runs (111 to 128 atoms): 19 to 34 s each on one H100.", "rev-vdW-DF2 single point of a molecule in our DFT code, with a search for lower electronic states (17 atoms): 40 s on 8 vCPUs (Intel Xeon).", "RPBE single point of a molecule in our DFT code, with a search for lower electronic states (17 atoms): 18 s on 8 vCPUs (Intel Xeon).", "HSE06-D3(BJ) single point of a molecule in our DFT code, with a search for lower electronic states (17 atoms): 49 s on 8 vCPUs (Intel Xeon).", "rev-vdW-DF2 single points on 3 structures in our DFT code, with a search for lower electronic states (128 atoms): 1,333 s on 16 vCPUs (Intel Xeon).", "RPBE single points on 3 structures in our DFT code, with a search for lower electronic states (128 atoms): 333 s on 16 vCPUs (AMD EPYC).", "HSE06-D3(BJ) single points on 3 structures in our DFT code, with a search for lower electronic states (128 atoms): 75 s on one H100.", "r²SCAN+rVV10 force constants by finite differences in our DFT code, 4 runs (111 to 128 atoms): 1,458 to 5,378 s each on 16 vCPUs (AMD EPYC, Intel Xeon).", "r²SCAN+rVV10 force constants by finite differences in our DFT code (17 atoms): 520 s on 8 vCPUs (Intel Xeon)."]}